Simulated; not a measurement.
{"title": "Selective deposition: Mo(CO)₆ [hexacarbonylmolybdenum] on a layer of the inhibitor Hhfac [hexafluoroacetylacetone (enol)] on amorphous Si₃N₄ with 4.3 NH₂ and 4.3 NH per nm²", "layer": {"each_molecule_binds_by": "Hhfac + NH₂* → C₅HO₂F₆* + NH₃", "molecules_in_the_full_cell": 2, "molecules_per_nm2": 1.7, "note": "The layer is taken as given here, whether or not it would form and last at a process's temperature."}, "notation": "A star marks what is bound to the surface, and an inhibitor's group is written as its formula in square brackets.", "series": [{"series": "Selective deposition: Mo(CO)₆ [hexacarbonylmolybdenum] on a layer of Hhfac [hexafluoroacetylacetone (enol)] on each surface", "what_changes": "the surface"}, {"series": "Selective deposition: each precursor on a layer of Hhfac [hexafluoroacetylacetone (enol)] on amorphous Si₃N₄ with 4.3 NH₂ and 4.3 NH per nm²", "what_changes": "the precursor"}, {"series": "Selective deposition: Mo(CO)₆ [hexacarbonylmolybdenum] on a layer of each inhibitor on amorphous Si₃N₄ with 4.3 NH₂ and 4.3 NH per nm²", "what_changes": "the inhibitor"}], "method": {"slab": "The slab was cut from a glass that learned NEP potentials quenched from the melt, and that r²SCAN+rVV10 relaxed to zero stress. Its lower part is held, and the cut bonds there are capped with H. The learned PET-MAD-S 1.6 annealed both the glass and the slab's top, and r²SCAN+rVV10 then chose among several forms. Learned potentials proposed the layer's packing. For this record DFT relaxed all but the 39 held atoms of the slab's 127 (Si₃₁C₁₀H₂₆N₄₄O₄F₁₂), in a periodic cell of 10.73 by 10.87 Å at 87° (1.16 nm²) that is 30 Å high. Those atoms and that height are the full layer's.", "dft": "Plane-wave PAW DFT, with a cutoff of 570 eV (around which the plane waves fade out), the Γ point alone, Gaussian smearing of 0.01 eV and a dipole correction. Each gas is one molecule in a box, at the same cutoff. Structures were converged on r²SCAN+rVV10's own forces, to 0.05 eV/Å, or at worst 0.1, unless a doubt says otherwise, by our optimiser, in which a learned potential only chooses the next point. Each energy is then a single point with a search for lower electronic states, magnetic ones included. The values in HSE06-D3(BJ), optB88-vdW, rev-vdW-DF2 and ωB97M-V are such single points on r²SCAN+rVV10's structures, and not those methods' own minima or saddles.", "search": "The structures were proposed by the potential PET-MAD (PET-MAD-S 1.6, learned from r²SCAN without spin), with D3(BJ) added. For binding, the whole precursor was dropped on the layer from up to 32 starts, and the lowest were briefly annealed with the layer. A reaction's own start counts as bound too, unless the potential's way in to it has a hump that would hinder it. A lower start behind such a hump is noted, or listed as a reaction if it binds by over 1.8 eV. Each search's energies count from the lowest, in DFT, of a few forms of the layer alone, among them any lower one that it had itself made. These reactions were searched, unless a note says otherwise: the sort that is fastest on the clean face and up to two others, at the roomiest places that the layer leaves, and the likeliest of a few sorts of attack on the inhibitor. For each, the precursor was lowered into the layer from up to 32 starts, held with its bonds half made, and annealed. The lowest structures were climbed to saddles, or scanned along those bonds. Where the top was low, the precursor was also drawn back out by stages, to look for a higher point on its way in. DFT then converged the best path's top and its products, but didn't follow the path between them. A saddle has a negative curvature in DFT along the reacting bonds, and may have soft unstable motions besides. Where none was reached, the top is a structure that springs held, without the springs' energy, which can lie above or below the true saddle. Where the way in has a top too, the values are for the one whose free energy at 500 K is estimated to be higher, and each rate takes whichever is higher by its own method and temperature. A second learned potential also annealed some of the best structures, and its structure is used where DFT found that clearly lower. A lower pose or path, or another reaction altogether, may exist.", "states": "All of these are r²SCAN+rVV10's, unless a key names another method. An atom's number is its place in the cell, and a bonded neighbour is any atom within about 1.3 times the sum of the covalent radii, which at a saddle can be a mere contact. Energies count from the surface before the step, with any arriving gas far away. A slab's gap and edges are those of the whole thin slab at its k-points, surface states and underside included, so they aren't the material's own. The dipole is the whole cell's, and is positive where its positive end is on top. The room above a site is the mean distance to the inhibitors' nearest heavy atom from points 1.5, 3 and 4.5 Å above it, each counted up to 6 Å. Positions are those of the precursor and the atoms that hold it, with the vacuum along +z.", "rates": "Rates are by transition-state theory, from each named method's energies on r²SCAN+rVV10's structures, with a value for each temperature. The spread is the range of the methods' logarithms. rev-vdW-DF2 and optB88-vdW are close kin, so their agreement shows little. Gases are ideal, with their translation, rigid rotation, symmetry number and spin. Calculated vibrations are r²SCAN+rVV10's harmonic ones, of the whole molecule and of the surface's light atoms that it engages. A small imaginary one counts as real, and any under 50 cm⁻¹ is raised to that. Estimated vibrations come from a rule of ours, which turns a gas's rigid motions into soft vibrations and is fitted to calculated ones, so their prefactors are only typical ones. On 919 calculated states, most of them outside that fit, it misses the free energy's thermal part by 12% on average (about 13-fold in a rate at 280 °C), and by far more with bulky ligands, so it's shifted to match a like calculated state where there is one. For a bulky precursor that is bonded or reacting on an insulator's layer, that shift instead comes from fits of ours to how tightly its structure is held, made on about 4,000 calculated states. With each face left out in turn, they miss those states' thermal part by 5% on average (about threefold in a rate at 250 °C). They're less sure in the most crowded states, and at a top that is no saddle. Every site is taken to cover 0.2 nm², to match the calculated one, to ignore its neighbours and to trap each molecule that strikes it while it's empty. Desorption follows from that by detailed balance. “At once” marks a constant over kT/h, about 10¹³ s⁻¹, where this theory fails and no spread is given. A reaction's rate is how fast an unreacted site is converted for good, if that were its only reaction. A product can fall back until its by-product leaves, or until a further step uses it up, which is assumed to take a second. Only the time that a site spends unreacted is counted, so a rate can exceed that step's. The rate includes the wait for a molecule, so it can't exceed the collisions, and methods that all reach that limit may still differ on the barrier. Tunnelling, other conformers and a weakly bound molecule's free gliding are left out, so the spread isn't the whole error. These are single steps on an ideal face, and not rates of growth."}, "known_errors": ["This method's transition states missed our check against measurements: r²SCAN+rVV10 put 18 of 19, mostly of small molecules on silicon and metals, lower against the gas than experiments do, and was off by 0.38 eV on average (76% of their mean size, or 3.7 decades in a rate at 250 °C), and rev-vdW-DF2 by 0.30 eV (59%). A second check judged r²SCAN+rVV10's mean errors by pass marks that we fixed beforehand. Its measurements are mostly of small molecules, and its desorptions mostly of weakly bound ones, near 200 K. The 55 free-energy barriers to desorption from metals were 22% off, mostly too high, which passes, but is no better than guessing one value for all (rev-vdW-DF2 was 30% off, mostly too low, and misses). Without Au and Ag r²SCAN+rVV10's error is 32%, which would miss. The 31 on bare oxides and graphite were 18% off, which passes (rev-vdW-DF2 was 29% off, and misses). The 20 prefactors of desorption were 1.5 decades off, mostly too high, which only just passes, but is no better than guessing one value for all. The 16 free-energy barriers to a first reaction on metals were 26% off, mostly too low, which misses (rev-vdW-DF2 was 26% off, mostly too low, and misses). The 14 free-energy barriers to a layer's decomposition on metals were 51% off, mostly too high, which misses, and is no better than guessing one value for all (rev-vdW-DF2 was 50% off, and misses). The worst was four times too high, in a perfect layer that left its fragments no free site, and 3 more layers gave no value. The 10 chances that a precursor reacts at a collision were 4.2 decades off, too high in 8, which misses, and is no better than guessing one value for all (rev-vdW-DF2 was 4.0 decades off, too high in 8, and misses). About half of those references are our estimates from the dose that saturates a face, whereas the calculation is for its best site. The 12 chances that H₂ or CH₄ reacts at a collision with a metal were 1.6 decades off, too high in 12, which passes (rev-vdW-DF2 was 1.0 decades off, too high in 10, and passes). The 43 full layers' densities were 27% off, which misses. On metals the outcome was right for 42 of 43 molecules that react on heating, and 18 of 27 that leave whole, which misses. Another 5 of its slowest cases hadn't ended. No rate was checked for a precursor of Mo, Ru or Hf, on a native oxide, or for any precursor on a layer.", "The layer is one packing in a small periodic cell, on an ideal slab, and a missing molecule repeats in every cell. A real layer has a range of gaps, and boundaries and dirt, and can spread aside to make room. A co-reactant can also change it, as by hydrolysing a silane's remaining ligands. So these numbers don't say whether a real film grows. No barrier in a layer has been checked against a measurement.", "Forty cases on layers were searched again, from another seed and with twice the effort. In r²SCAN+rVV10, 76 bound states moved by 0.06 eV on average (5% of the binding), and three were lower by 0.2 to 0.9 eV. 126 reactions' tops moved by 0.15 eV (13% of their mean distance from the gas's level): 12 were lower by 0.2 to 1.3 eV, and 14 higher by 0.2 to 1.0. So the fastest rate at 250 °C moved over a hundredfold on 17 of 75 faces. Both searches share their potentials and their rules for sites, and can miss the same path.", "Outside the rates, energies are electronic ones, extrapolated to no smearing, with no zero-point, thermal or entropy terms and no spin–orbit coupling. They hold for this slab and coverage, and the slab's size wasn't varied for this case.", "These are calculated steps on ideal slabs, and no forecast of whether or where a film grows, even where the methods agree. A rule that we built on such steps called 22 of 50 published cases of selective deposition rightly (44%), where always saying “no selectivity” gets 25.", "The Si₃N₄ slab isn't in its lowest form. The values here count from the slab as it was prepared, unless they say otherwise."], "doubts": ["This is one patch of 1.2 nm² of one glass, whose sites differ from each other and from other patches'. Its top has tetrahedra that share an edge, which may be unusually reactive."], "on_the_full_layer": {"the_layer_alone": {"room_above_the_roomiest_site_Å": 2.5, "gap_eV": {"r²SCAN+rVV10": 1.52, "HSE06-D3(BJ)": 2.53}, "band_edges_from_the_vacuum_eV": {"r²SCAN+rVV10": {"highest_filled": -5.36, "lowest_empty": -3.85}, "HSE06-D3(BJ)": {"highest_filled": -5.97, "lowest_empty": -3.43}}, "dipole_e_Å": -0.03}, "binding": {"value": {"quantity": "adsorption energy of the whole precursor, which is negative where it binds", "eV": {"r²SCAN+rVV10": -0.53, "HSE06-D3(BJ)": -0.41, "optB88-vdW": -0.65, "rev-vdW-DF2": -0.36, "ωB97M-V": -0.5}, "agreement": "The slab's 5 methods with dispersion agree on the sign, and span 0.29 eV, or 55% of r²SCAN+rVV10's value."}, "held_by": "no bond or hydrogen bond, going by distances", "shortest_distances_Å": {"its O to the face's H": 2.36}, "height_of_its_Mo_above_the_undisturbed_layer's_highest_heavy_atom_Å": 0.8, "bader_charge_of_the_bound_molecule_e": 0.01}, "reactions": [{"sort": "loss of its CO to the gas", "equation": "Mo(CO)₆ → Mo(CO)₅* + CO"}, {"sort": "a reaction in which the face's Si–N bond parts", "equation": "Mo(CO)₆ → MoC₆O₆(NH₂)*, with what it took from the face in brackets", "outcome": "DFT converged a saddle, which in the learned potential leads from the whole precursor to the products. On the way in between the inhibitors, the potential found no hump that lay above both its own top of the reaction and a level 1.1 eV under the gas.", "values": [{"quantity": "energy of the saddle, from the layer and the gas apart", "eV": {"r²SCAN+rVV10": 1.21, "HSE06-D3(BJ)": 1.28, "optB88-vdW": 1.1, "rev-vdW-DF2": 1.38, "ωB97M-V": 1.44}, "agreement": "The slab's 5 methods with dispersion agree on the sign, and span 0.34 eV, or 28% of r²SCAN+rVV10's value."}, {"quantity": "barrier, from the bound precursor to the saddle", "eV": {"r²SCAN+rVV10": 1.74, "HSE06-D3(BJ)": 1.68, "optB88-vdW": 1.75, "rev-vdW-DF2": 1.74, "ωB97M-V": 1.93}, "agreement": "The slab's 5 methods with dispersion span 0.25 eV, or 14% of r²SCAN+rVV10's value."}, {"quantity": "that top less the same reaction's on the clean face, each from its own reactants apart, in its own cell and at its own best site, which needn't be the same one", "eV": {"r²SCAN+rVV10": 0.21, "HSE06-D3(BJ)": 0.4, "optB88-vdW": 0.2, "rev-vdW-DF2": 0.35, "ωB97M-V": 0.27}, "agreement": "The slab's 5 methods with dispersion agree on the sign, and span 0.20 eV, or 95% of r²SCAN+rVV10's value."}, {"quantity": "reaction energy with all the products on the surface, from the layer and the gas apart", "eV": {"r²SCAN+rVV10": -0.12, "HSE06-D3(BJ)": -0.09, "optB88-vdW": -0.12, "rev-vdW-DF2": 0.19, "ωB97M-V": 0.07}, "agreement": "The slab's 5 methods with dispersion disagree on the sign, and span 0.31 eV, or 258% of r²SCAN+rVV10's value."}], "states": [{"state": "the reaction's top", "energy_eV": 1.21, "lengths_Å": {"O132–Si63": 2.17, "C131–N97": 1.49, "Si63–N97": 1.98}, "height_of_its_Mo_above_the_undisturbed_layer's_highest_heavy_atom_Å": -1.2, "bonded_neighbours_Å": {"Si63": "N66 1.74, N53 1.77, N45 1.80, N97 1.98, O132 2.17", "N97": "H99 1.02, H98 1.03, C131 1.49, Si63 1.98", "C131": "O132 1.25, N97 1.49, Mo128 2.17", "O132": "C131 1.25, Si63 2.17"}, "bader_charges_e": {"Si63": 3.14, "N97": -1.3, "C131": 0.92, "O132": -1.29}, "gap_eV": {"r²SCAN+rVV10": 1.96, "HSE06-D3(BJ)": 2.76}, "dipole_e_Å": -0.52}, {"state": "the products on the surface", "energy_eV": -0.12, "lengths_Å": {"O132–Si63": 1.71, "C131–N97": 1.32, "Si63–N97": 3.07}, "height_of_its_Mo_above_the_undisturbed_layer's_highest_heavy_atom_Å": -1.3, "bonded_neighbours_Å": {"Si63": "O132 1.71, N53 1.73, N66 1.74, N45 1.75", "N97": "H99 1.00, H98 1.02, C131 1.32", "C131": "N97 1.32, O132 1.34, Mo128 2.23", "O132": "C131 1.34, Si63 1.71"}, "bader_charges_e": {"Si63": 3.21, "N97": -1.28, "C131": 1.07, "O132": -1.44}, "gap_eV": {"r²SCAN+rVV10": 1.85, "HSE06-D3(BJ)": 2.59}, "dipole_e_Å": -0.7}]}, {"sort": "an attack at a lone pair of the inhibitor's O", "equation": "[C₅HF₆O₂]* + Mo(CO)₆ → [C₅HF₆O₂]Mo(CO)₅* + CO", "outcome": "DFT converged a saddle, which in the learned potential leads from the whole precursor to the products. On the way in between the inhibitors, the potential found no hump that lay above both its own top of the reaction and a level 1.1 eV under the gas.", "values": [{"quantity": "energy of the saddle, from the layer and the gas apart", "eV": {"r²SCAN+rVV10": 1.11, "HSE06-D3(BJ)": 1.33, "optB88-vdW": 1.04, "rev-vdW-DF2": 1.33, "ωB97M-V": 1.14}, "agreement": "The slab's 5 methods with dispersion agree on the sign, and span 0.29 eV, or 26% of r²SCAN+rVV10's value."}, {"quantity": "barrier, from the bound precursor to the saddle", "eV": {"r²SCAN+rVV10": 1.64, "HSE06-D3(BJ)": 1.74, "optB88-vdW": 1.68, "rev-vdW-DF2": 1.69, "ωB97M-V": 1.63}, "agreement": "The slab's 5 methods with dispersion span 0.11 eV, or 7% of r²SCAN+rVV10's value."}, {"quantity": "reaction energy with all the products on the surface, from the layer and the gas apart", "eV": {"r²SCAN+rVV10": 0.63, "HSE06-D3(BJ)": 0.84, "optB88-vdW": 0.52, "rev-vdW-DF2": 0.82, "ωB97M-V": 0.69}, "agreement": "The slab's 5 methods with dispersion agree on the sign, and span 0.32 eV, or 51% of r²SCAN+rVV10's value."}, {"quantity": "reaction energy with its last product in the gas, from the layer and the gas apart", "eV": {"r²SCAN+rVV10": 0.78, "HSE06-D3(BJ)": 1.0, "optB88-vdW": 0.71, "rev-vdW-DF2": 0.95, "ωB97M-V": 0.85}, "agreement": "The slab's 5 methods with dispersion agree on the sign, and span 0.29 eV, or 37% of r²SCAN+rVV10's value."}], "states": [{"state": "the reaction's top", "energy_eV": 1.11, "lengths_Å": {"Mo128–O100": 2.72, "Mo128–C129": 2.84}, "height_of_its_Mo_above_the_undisturbed_layer's_highest_heavy_atom_Å": 1.0, "bonded_neighbours_Å": {"O100": "C101 1.23", "Mo128": "C139 1.94, C135 2.04, C131 2.05, C133 2.05, C137 2.05", "C129": "O130 1.13"}, "bader_charges_e": {"O100": -1.15, "Mo128": 1.45, "C129": 1.13}, "gap_eV": {"r²SCAN+rVV10": 1.51, "HSE06-D3(BJ)": 2.27}, "dipole_e_Å": -0.55}, {"state": "the products on the surface", "energy_eV": 0.63, "lengths_Å": {"Mo128–O100": 2.22, "Mo128–C129": 4.29}, "height_of_its_Mo_above_the_undisturbed_layer's_highest_heavy_atom_Å": 0.8, "bonded_neighbours_Å": {"O100": "C101 1.24, Mo128 2.22", "Mo128": "C139 1.97, C135 2.03, C137 2.05, C131 2.05, C133 2.06, O100 2.22", "C129": "O130 1.12"}, "bader_charges_e": {"O100": -1.17, "Mo128": 1.5, "C129": 1.2}, "gap_eV": {"r²SCAN+rVV10": 1.56, "HSE06-D3(BJ)": 2.19}, "dipole_e_Å": -0.57}, {"state": "the surface without what leaves", "energy_eV": 0.78, "lengths_Å": {"Mo128–O100": 2.22}, "height_of_its_Mo_above_the_undisturbed_layer's_highest_heavy_atom_Å": 0.8, "bonded_neighbours_Å": {"O100": "C101 1.24, Mo128 2.22", "Mo128": "C139 1.97, C135 2.03, C137 2.05, C131 2.05, C133 2.07, O100 2.22"}, "bader_charges_e": {"O100": -1.17, "Mo128": 1.5}, "gap_eV": {"r²SCAN+rVV10": 1.49, "HSE06-D3(BJ)": 2.11}, "dipole_e_Å": -0.61}], "positions_Å": {"the reaction's top": "O100 3.52 -0.90 17.28; C101 3.00 -0.01 16.61; Mo128 2.45 -2.68 19.03; C129 2.48 0.06 19.82; O130 2.27 0.66 20.75; C131 0.52 -2.14 19.47; O132 -0.56 -1.91 19.76; C133 2.99 -2.43 21.00; O134 3.25 -2.43 22.11; C135 1.84 -3.33 17.20; O136 1.47 -3.85 16.24; C137 4.38 -3.29 18.66; O138 5.44 -3.66 18.49; C139 1.98 -4.47 19.60; O140 1.69 -5.54 19.90"}}], "rates": {"celsius": [150, 250, 350], "gas_pressure_Pa": 10, "log10_collisions_with_a_site_per_second": [4.2, 4.2, 4.1], "the_whole_molecule": {"vibrations": "estimated", "entropy_of_adsorption_J_per_mol_K_at_250_C_and_1_bar": -162, "desorption": {"log10_prefactor_per_second_at_250_C": 16.4, "arrhenius_activation_energy_eV_at_250_C": {"r²SCAN+rVV10": 0.41, "optB88-vdW": 0.53, "ωB97M-V": 0.38}, "log10_rate_constant_per_second": {"r²SCAN+rVV10": [11.5, 12.4, 13.1], "rev-vdW-DF2": ["at once", "at once", "at once"], "optB88-vdW": [10.0, 11.3, 12.1], "HSE06-D3(BJ)": [12.9, "at once", "at once"], "ωB97M-V": [11.8, 12.7, "at once"]}}, "log10_share_of_sites_taken_if_it_did_not_react": {"r²SCAN+rVV10": [-7.3, -8.3, -8.9], "rev-vdW-DF2": [-9.3, -9.9, -10.3], "optB88-vdW": [-5.8, -7.1, -8.0], "HSE06-D3(BJ)": [-8.7, -9.4, -9.9], "ωB97M-V": [-7.6, -8.6, -9.2], "spread": [3.5, 2.8, 2.3]}}, "reactions": [{"equation": "Mo(CO)₆ → Mo(CO)₅* + CO"}, {"equation": "Mo(CO)₆ → MoC₆O₆(NH₂)*, with what it took from the face in brackets", "note": "By r²SCAN+rVV10 at 350 °C its product mostly falls back, so its rate rests on the assumed further step, and would be higher if that is quicker.", "vibrations": "estimated", "over_its_transition_state_from_the_bound_molecule": {"log10_prefactor_per_second_at_250_C": 11.4, "log10_rate_constant_per_second": {"r²SCAN+rVV10": [-9.1, -5.2, -2.5], "rev-vdW-DF2": [-9.1, -5.2, -2.6], "optB88-vdW": [-9.2, -5.3, -2.6], "HSE06-D3(BJ)": [-8.4, -4.7, -2.1], "ωB97M-V": [-11.4, -7.0, -4.1], "spread": [3.0, 2.3, 2.0]}}, "log10_rate_per_site_per_second_if_it_were_the_only_reaction": {"r²SCAN+rVV10": [-16.4, -13.7, -13.4], "rev-vdW-DF2": [-18.4, -16.4, -15.9], "optB88-vdW": [-15.1, -13.4, -13.4], "HSE06-D3(BJ)": [-17.1, -14.2, -13.6], "ωB97M-V": [-19.0, -15.8, -14.9], "spread": [3.9, 3.0, 2.5]}}, {"equation": "[C₅HF₆O₂]* + Mo(CO)₆ → [C₅HF₆O₂]Mo(CO)₅* + CO, where the inhibitor's group is in square brackets", "vibrations": "estimated", "over_its_transition_state_from_the_bound_molecule": {"log10_prefactor_per_second_at_250_C": 12.6, "arrhenius_activation_energy_eV_at_250_C": {"r²SCAN+rVV10": 1.62, "rev-vdW-DF2": 1.67, "optB88-vdW": 1.66, "HSE06-D3(BJ)": 1.72, "ωB97M-V": 1.62}, "log10_rate_constant_per_second": {"r²SCAN+rVV10": [-6.7, -3.0, -0.5], "rev-vdW-DF2": [-7.3, -3.5, -0.9], "optB88-vdW": [-7.2, -3.4, -0.9], "HSE06-D3(BJ)": [-7.9, -4.0, -1.3], "ωB97M-V": [-6.7, -3.0, -0.5], "spread": [1.2, 1.0, 0.8]}}, "log10_reverse_rate_constant_per_second": {"r²SCAN+rVV10": [6.6, 7.6, 8.4], "rev-vdW-DF2": [6.2, 7.3, 8.1], "optB88-vdW": [6.2, 7.3, 8.1], "HSE06-D3(BJ)": [6.4, 7.5, 8.2], "ωB97M-V": [6.9, 7.9, 8.6], "spread": [0.7, 0.6, 0.5]}, "desorption_of_its_by_product": "at once", "log10_chance_that_a_colliding_molecule_reacts_before_it_leaves": {"r²SCAN+rVV10": [-18.2, -15.4, -13.6], "rev-vdW-DF2": [-20.7, -17.5, -15.3], "optB88-vdW": [-17.3, -14.7, -12.9], "HSE06-D3(BJ)": [-20.8, -17.6, -15.4], "ωB97M-V": [-18.5, -15.7, -13.8], "spread": [3.5, 2.9, 2.5]}, "log10_rate_per_site_per_second_if_it_were_the_only_reaction": {"r²SCAN+rVV10": [-14.0, -11.3, -9.4], "rev-vdW-DF2": [-16.5, -13.4, -11.2], "optB88-vdW": [-13.1, -10.6, -8.8], "HSE06-D3(BJ)": [-16.6, -13.4, -11.3], "ωB97M-V": [-14.3, -11.6, -9.7], "spread": [3.5, 2.8, 2.5]}}]}}, "on_the_layer_with_one_molecule_missing": {"the_layer_alone": {"room_above_the_roomiest_site_Å": 4.8, "gap_eV": {"r²SCAN+rVV10": 1.56, "HSE06-D3(BJ)": 2.56}, "band_edges_from_the_vacuum_eV": {"r²SCAN+rVV10": {"highest_filled": -5.03, "lowest_empty": -3.47}, "HSE06-D3(BJ)": {"highest_filled": -5.64, "lowest_empty": -3.08}}, "dipole_e_Å": 0.16}, "binding": {"value": {"quantity": "adsorption energy of the whole precursor, which is negative where it binds", "eV": {"r²SCAN+rVV10": -0.72, "HSE06-D3(BJ)": -0.73, "optB88-vdW": -0.89, "rev-vdW-DF2": -0.56, "ωB97M-V": -0.79}, "agreement": "The slab's 5 methods with dispersion agree on the sign, and span 0.33 eV, or 46% of r²SCAN+rVV10's value."}, "held_by": "no bond or hydrogen bond, going by distances", "shortest_distances_Å": {"its O to the face's H": 2.39}, "height_of_its_Mo_above_the_undisturbed_layer's_highest_heavy_atom_Å": -0.1, "bader_charge_of_the_bound_molecule_e": -0.02}, "reactions": [{"sort": "loss of its CO to the gas", "equation": "Mo(CO)₆ → Mo(CO)₅* + CO", "outcome": "DFT converged a saddle, which in the learned potential leads from the whole precursor to the products. On the way in between the inhibitors, the potential found no hump that lay above both its own top of the reaction and a level 1.1 eV under the gas.", "values": [{"quantity": "energy of the saddle, from the layer and the gas apart", "eV": {"r²SCAN+rVV10": 0.87, "HSE06-D3(BJ)": 0.82, "optB88-vdW": 0.7, "rev-vdW-DF2": 1.08, "ωB97M-V": 0.79}, "agreement": "The slab's 5 methods with dispersion agree on the sign, and span 0.38 eV, or 44% of r²SCAN+rVV10's value."}, {"quantity": "barrier, from the bound precursor to the saddle", "eV": {"r²SCAN+rVV10": 1.59, "HSE06-D3(BJ)": 1.55, "optB88-vdW": 1.59, "rev-vdW-DF2": 1.64, "ωB97M-V": 1.58}, "agreement": "The slab's 5 methods with dispersion span 0.09 eV, or 6% of r²SCAN+rVV10's value."}, {"quantity": "that top less the same reaction's on the clean face, each from its own reactants apart, in its own cell and at its own best site, which needn't be the same one", "eV": {"r²SCAN+rVV10": 0.33, "HSE06-D3(BJ)": 0.33, "optB88-vdW": 0.28, "rev-vdW-DF2": 0.41, "ωB97M-V": 0.22}, "agreement": "The slab's 5 methods with dispersion agree on the sign, and span 0.19 eV, or 58% of r²SCAN+rVV10's value."}, {"quantity": "reaction energy with all the products on the surface, from the layer and the gas apart", "eV": {"r²SCAN+rVV10": 0.22, "HSE06-D3(BJ)": 0.09, "optB88-vdW": 0.03, "rev-vdW-DF2": 0.4, "ωB97M-V": 0.02}, "agreement": "The slab's 5 methods with dispersion agree on the sign, and span 0.38 eV, or 173% of r²SCAN+rVV10's value."}, {"quantity": "reaction energy with its last product in the gas, from the layer and the gas apart", "eV": {"r²SCAN+rVV10": 0.37, "HSE06-D3(BJ)": 0.26, "optB88-vdW": 0.23, "rev-vdW-DF2": 0.54, "ωB97M-V": 0.17}, "agreement": "The slab's 5 methods with dispersion agree on the sign, and span 0.37 eV, or 100% of r²SCAN+rVV10's value."}], "states": [{"state": "the reaction's top", "energy_eV": 0.87, "lengths_Å": {"Mo117–N97": 2.87, "Mo117–C118": 2.73}, "height_of_its_Mo_above_the_undisturbed_layer's_highest_heavy_atom_Å": -1.0, "bonded_neighbours_Å": {"N97": "H98 1.01, H99 1.02, Si63 1.77", "Mo117": "C128 1.94, C126 2.04, C124 2.05, C120 2.05, C122 2.05", "C118": "O119 1.14"}, "bader_charges_e": {"N97": -1.53, "Mo117": 1.45, "C118": 1.13}, "gap_eV": {"r²SCAN+rVV10": 1.64, "HSE06-D3(BJ)": 2.62}, "dipole_e_Å": -0.32}, {"state": "the products on the surface", "energy_eV": 0.22, "lengths_Å": {"Mo117–N97": 2.45, "Mo117–C118": 5.1}, "height_of_its_Mo_above_the_undisturbed_layer's_highest_heavy_atom_Å": -1.4, "bonded_neighbours_Å": {"N97": "H98 1.02, H99 1.02, Si63 1.80, Mo117 2.45", "Mo117": "C128 1.95, C126 2.01, C124 2.03, C122 2.05, C120 2.06, N97 2.45", "C118": "O119 1.13"}, "bader_charges_e": {"N97": -1.5, "Mo117": 1.45, "C118": 1.22}, "gap_eV": {"r²SCAN+rVV10": 1.72, "HSE06-D3(BJ)": 2.75}, "dipole_e_Å": -0.43}, {"state": "the surface without what leaves", "energy_eV": 0.37, "lengths_Å": {"Mo117–N97": 2.46}, "height_of_its_Mo_above_the_undisturbed_layer's_highest_heavy_atom_Å": -1.4, "bonded_neighbours_Å": {"N97": "H98 1.02, H99 1.02, Si63 1.80, Mo117 2.46", "Mo117": "C128 1.95, C126 2.01, C124 2.04, C122 2.05, C120 2.06, N97 2.46"}, "bader_charges_e": {"N97": -1.5, "Mo117": 1.45}, "gap_eV": {"r²SCAN+rVV10": 1.73, "HSE06-D3(BJ)": 2.73}, "dipole_e_Å": -0.43}]}, {"sort": "a reaction in which the face's Si–N bond parts", "equation": "Mo(CO)₆ → MoC₆O₆(NH₂)*, with what it took from the face in brackets", "outcome": "DFT converged a saddle, which in the learned potential leads from the whole precursor to the products. On the way in between the inhibitors, the potential found no hump that lay above both its own top of the reaction and a level 1.1 eV under the gas.", "values": [{"quantity": "energy of the saddle, from the layer and the gas apart", "eV": {"r²SCAN+rVV10": 0.76, "HSE06-D3(BJ)": 0.7, "optB88-vdW": 0.54, "rev-vdW-DF2": 0.78, "ωB97M-V": 0.9}, "agreement": "The slab's 5 methods with dispersion agree on the sign, and span 0.36 eV, or 47% of r²SCAN+rVV10's value."}, {"quantity": "barrier, from the bound precursor to the saddle", "eV": {"r²SCAN+rVV10": 1.49, "HSE06-D3(BJ)": 1.43, "optB88-vdW": 1.43, "rev-vdW-DF2": 1.34, "ωB97M-V": 1.69}, "agreement": "The slab's 5 methods with dispersion span 0.35 eV, or 23% of r²SCAN+rVV10's value."}, {"quantity": "that top less the same reaction's on the clean face, each from its own reactants apart, in its own cell and at its own best site, which needn't be the same one", "eV": {"r²SCAN+rVV10": -0.24, "HSE06-D3(BJ)": -0.18, "optB88-vdW": -0.36, "rev-vdW-DF2": -0.26, "ωB97M-V": -0.27}, "agreement": "The slab's 5 methods with dispersion agree on the sign, and span 0.18 eV, or 75% of r²SCAN+rVV10's value."}, {"quantity": "reaction energy with all the products on the surface, from the layer and the gas apart", "eV": {"r²SCAN+rVV10": -0.59, "HSE06-D3(BJ)": -0.68, "optB88-vdW": -0.67, "rev-vdW-DF2": -0.4, "ωB97M-V": -0.44}, "agreement": "The slab's 5 methods with dispersion agree on the sign, and span 0.28 eV, or 47% of r²SCAN+rVV10's value."}], "states": [{"state": "the reaction's top", "energy_eV": 0.76, "lengths_Å": {"O121–Si63": 2.24, "C120–N97": 1.49, "Si63–N97": 1.99}, "height_of_its_Mo_above_the_undisturbed_layer's_highest_heavy_atom_Å": -0.6, "bonded_neighbours_Å": {"Si63": "N66 1.74, N53 1.76, N45 1.79, N97 1.99, O121 2.24", "N97": "H99 1.02, H98 1.03, C120 1.49, Si63 1.99", "C120": "O121 1.25, N97 1.49, Mo117 2.17", "O121": "C120 1.25, Si63 2.24"}, "bader_charges_e": {"Si63": 3.13, "N97": -1.3, "C120": 0.93, "O121": -1.27}, "gap_eV": {"r²SCAN+rVV10": 1.84, "HSE06-D3(BJ)": 2.72}, "dipole_e_Å": -0.44}, {"state": "the products on the surface", "energy_eV": -0.59, "lengths_Å": {"O121–Si63": 1.71, "C120–N97": 1.33, "Si63–N97": 3.05}, "height_of_its_Mo_above_the_undisturbed_layer's_highest_heavy_atom_Å": -0.7, "bonded_neighbours_Å": {"Si63": "O121 1.71, N53 1.72, N66 1.74, N45 1.75", "N97": "H99 1.01, H98 1.01, C120 1.33", "C120": "N97 1.33, O121 1.33, Mo117 2.22", "O121": "C120 1.33, Si63 1.71"}, "bader_charges_e": {"Si63": 3.21, "N97": -1.27, "C120": 1.08, "O121": -1.43}, "gap_eV": {"r²SCAN+rVV10": 1.86, "HSE06-D3(BJ)": 2.6}, "dipole_e_Å": -0.56}]}, {"sort": "an attack at a lone pair of the inhibitor's O", "equation": "[C₅HF₆O₂]* + Mo(CO)₆ → [C₅HF₆O₂]Mo(CO)₅* + CO", "outcome": "DFT converged a saddle, which in the learned potential leads from the whole precursor to the products. On the way in between the inhibitors, the potential found no hump that lay above both its own top of the reaction and a level 1.1 eV under the gas.", "values": [{"quantity": "energy of the saddle, from the layer and the gas apart", "eV": {"r²SCAN+rVV10": 0.78, "HSE06-D3(BJ)": 0.77, "optB88-vdW": 0.6, "rev-vdW-DF2": 0.95, "ωB97M-V": 0.68}, "agreement": "The slab's 5 methods with dispersion agree on the sign, and span 0.35 eV, or 45% of r²SCAN+rVV10's value."}, {"quantity": "barrier, from the bound precursor to the saddle", "eV": {"r²SCAN+rVV10": 1.5, "HSE06-D3(BJ)": 1.5, "optB88-vdW": 1.49, "rev-vdW-DF2": 1.51, "ωB97M-V": 1.47}, "agreement": "The slab's 5 methods with dispersion span 0.04 eV, or 3% of r²SCAN+rVV10's value."}, {"quantity": "reaction energy with all the products on the surface, from the layer and the gas apart", "eV": {"r²SCAN+rVV10": 0.32, "HSE06-D3(BJ)": 0.29, "optB88-vdW": 0.11, "rev-vdW-DF2": 0.46, "ωB97M-V": 0.2}, "agreement": "The slab's 5 methods with dispersion agree on the sign, and span 0.35 eV, or 109% of r²SCAN+rVV10's value."}, {"quantity": "reaction energy with its last product in the gas, from the layer and the gas apart", "eV": {"r²SCAN+rVV10": 0.52, "HSE06-D3(BJ)": 0.53, "optB88-vdW": 0.39, "rev-vdW-DF2": 0.66, "ωB97M-V": 0.42}, "agreement": "The slab's 5 methods with dispersion agree on the sign, and span 0.27 eV, or 52% of r²SCAN+rVV10's value."}], "states": [{"state": "the reaction's top", "energy_eV": 0.78, "lengths_Å": {"Mo117–O103": 2.73, "Mo117–C118": 3.12}, "height_of_its_Mo_above_the_undisturbed_layer's_highest_heavy_atom_Å": -0.4, "bonded_neighbours_Å": {"O103": "C104 1.23", "Mo117": "C128 1.93, C120 2.02, C124 2.03, C126 2.07, C122 2.07", "C118": "O119 1.13"}, "bader_charges_e": {"O103": -1.19, "Mo117": 1.44, "C118": 1.17}, "gap_eV": {"r²SCAN+rVV10": 1.45, "HSE06-D3(BJ)": 2.42}, "dipole_e_Å": -0.11}, {"state": "the products on the surface", "energy_eV": 0.32, "lengths_Å": {"Mo117–O103": 2.29, "Mo117–C118": 6.25}, "height_of_its_Mo_above_the_undisturbed_layer's_highest_heavy_atom_Å": -0.5, "bonded_neighbours_Å": {"O103": "C104 1.23, Mo117 2.29", "Mo117": "C128 1.95, C120 2.03, C122 2.05, C124 2.06, C126 2.06, O103 2.29", "C118": "O119 1.13"}, "bader_charges_e": {"O103": -1.21, "Mo117": 1.47, "C118": 1.21}, "gap_eV": {"r²SCAN+rVV10": 1.46, "HSE06-D3(BJ)": 2.41}, "dipole_e_Å": -0.25}, {"state": "the surface without what leaves", "energy_eV": 0.52, "lengths_Å": {"Mo117–O103": 2.3}, "height_of_its_Mo_above_the_undisturbed_layer's_highest_heavy_atom_Å": -0.5, "bonded_neighbours_Å": {"O103": "C104 1.23, Mo117 2.30", "Mo117": "C128 1.95, C120 2.03, C122 2.05, C124 2.05, C126 2.06, O103 2.30"}, "bader_charges_e": {"O103": -1.21, "Mo117": 1.47}, "gap_eV": {"r²SCAN+rVV10": 1.46, "HSE06-D3(BJ)": 2.42}, "dipole_e_Å": -0.28}], "positions_Å": {"the reaction's top": "O103 3.48 2.02 15.70; C104 3.20 0.88 16.04; Mo117 3.98 4.35 17.04; C118 0.98 3.49 17.08; O119 -0.01 4.00 17.25; C120 4.50 5.12 15.24; O121 4.79 5.72 14.30; C122 5.68 3.18 17.11; O123 6.70 2.66 17.17; C124 2.56 5.80 16.97; O125 1.89 6.74 16.93; C126 3.44 3.80 18.95; O127 3.17 3.57 20.04; C128 5.07 5.75 17.80; O129 5.72 6.59 18.24"}}], "rates": {"celsius": [150, 250, 350], "gas_pressure_Pa": 10, "log10_collisions_with_a_site_per_second": [4.2, 4.2, 4.1], "the_whole_molecule": {"vibrations": "estimated", "entropy_of_adsorption_J_per_mol_K_at_250_C_and_1_bar": -162, "desorption": {"log10_prefactor_per_second_at_250_C": 16.4, "arrhenius_activation_energy_eV_at_250_C": {"r²SCAN+rVV10": 0.61, "rev-vdW-DF2": 0.45, "optB88-vdW": 0.78, "HSE06-D3(BJ)": 0.62, "ωB97M-V": 0.68}, "log10_rate_constant_per_second": {"r²SCAN+rVV10": [9.1, 10.5, 11.5], "rev-vdW-DF2": [11.1, 12.1, 12.8], "optB88-vdW": [7.2, 8.9, 10.1], "HSE06-D3(BJ)": [9.0, 10.4, 11.4], "ωB97M-V": [8.3, 9.9, 10.9], "spread": [3.9, 3.2, 2.7]}}, "log10_share_of_sites_taken_if_it_did_not_react": {"r²SCAN+rVV10": [-4.9, -6.4, -7.4], "rev-vdW-DF2": [-6.9, -8.0, -8.7], "optB88-vdW": [-3.0, -4.8, -6.0], "HSE06-D3(BJ)": [-4.8, -6.3, -7.3], "ωB97M-V": [-4.1, -5.7, -6.8], "spread": [3.9, 3.2, 2.7]}}, "reactions": [{"equation": "Mo(CO)₆ → Mo(CO)₅* + CO", "vibrations": "calculated and estimated", "over_its_transition_state_from_the_bound_molecule": {"log10_prefactor_per_second_at_250_C": 12.2, "log10_rate_constant_per_second": {"r²SCAN+rVV10": [-6.6, -3.0, -0.6], "rev-vdW-DF2": [-7.1, -3.4, -0.9], "optB88-vdW": [-6.6, -3.0, -0.6], "HSE06-D3(BJ)": [-6.1, -2.6, -0.2], "ωB97M-V": [-6.5, -2.9, -0.5], "spread": [1.0, 0.8, 0.7]}}, "log10_rate_per_site_per_second_if_it_were_the_only_reaction": {"r²SCAN+rVV10": [-11.5, -9.4, -7.9], "rev-vdW-DF2": [-14.0, -11.4, -9.6], "optB88-vdW": [-9.6, -7.8, -6.6], "HSE06-D3(BJ)": [-10.9, -8.9, -7.5], "ωB97M-V": [-10.6, -8.6, -7.3], "spread": [4.4, 3.6, 3.0]}}, {"equation": "Mo(CO)₆ → MoC₆O₆(NH₂)*, with what it took from the face in brackets", "note": "By r²SCAN+rVV10 at 350 °C its product mostly falls back, so its rate rests on the assumed further step, and would be higher if that is quicker.", "vibrations": "calculated and estimated", "over_its_transition_state_from_the_bound_molecule": {"log10_prefactor_per_second_at_250_C": 10.5, "log10_rate_constant_per_second": {"r²SCAN+rVV10": [-7.2, -3.8, -1.5], "rev-vdW-DF2": [-5.5, -2.4, -0.3], "optB88-vdW": [-6.5, -3.3, -1.1], "HSE06-D3(BJ)": [-6.5, -3.3, -1.1], "ωB97M-V": [-9.6, -5.7, -3.1], "spread": [4.1, 3.3, 2.8]}}, "log10_rate_per_site_per_second_if_it_were_the_only_reaction": {"r²SCAN+rVV10": [-12.1, -10.2, -9.5], "rev-vdW-DF2": [-12.3, -10.7, -10.9], "optB88-vdW": [-9.5, -8.3, -8.8], "HSE06-D3(BJ)": [-11.3, -9.6, -8.9], "ωB97M-V": [-13.7, -11.5, -10.7], "spread": [4.2, 3.2, 2.1]}}, {"equation": "[C₅HF₆O₂]* + Mo(CO)₆ → [C₅HF₆O₂]Mo(CO)₅* + CO, where the inhibitor's group is in square brackets", "vibrations": "calculated and estimated", "over_its_transition_state_from_the_bound_molecule": {"log10_prefactor_per_second_at_250_C": 13.0, "arrhenius_activation_energy_eV_at_250_C": {"r²SCAN+rVV10": 1.49, "rev-vdW-DF2": 1.5, "optB88-vdW": 1.47, "HSE06-D3(BJ)": 1.48, "ωB97M-V": 1.45}, "log10_rate_constant_per_second": {"r²SCAN+rVV10": [-4.7, -1.3, 1.0], "rev-vdW-DF2": [-4.8, -1.4, 0.9], "optB88-vdW": [-4.5, -1.2, 1.1], "HSE06-D3(BJ)": [-4.7, -1.3, 1.0], "ωB97M-V": [-4.3, -1.0, 1.3], "spread": [0.5, 0.4, 0.4]}}, "log10_reverse_rate_constant_per_second": {"r²SCAN+rVV10": [7.3, 8.3, 9.0], "rev-vdW-DF2": [7.0, 8.1, 8.8], "optB88-vdW": [7.0, 8.1, 8.8], "HSE06-D3(BJ)": [7.1, 8.2, 8.9], "ωB97M-V": [7.1, 8.2, 8.9], "spread": [0.3, 0.2, 0.2]}, "desorption_of_its_by_product": {"log10_rate_constant_per_second": {"r²SCAN+rVV10": ["at once", "at once", "at once"], "rev-vdW-DF2": ["at once", "at once", "at once"], "optB88-vdW": [12.4, 12.9, "at once"], "HSE06-D3(BJ)": [12.9, "at once", "at once"], "ωB97M-V": ["at once", "at once", "at once"]}}, "log10_chance_that_a_colliding_molecule_reacts_before_it_leaves": {"r²SCAN+rVV10": [-13.8, -11.9, -10.5], "rev-vdW-DF2": [-15.9, -13.5, -11.9], "optB88-vdW": [-11.7, -10.1, -9.0], "HSE06-D3(BJ)": [-13.7, -11.7, -10.4], "ωB97M-V": [-12.6, -10.9, -9.7], "spread": [4.2, 3.4, 2.9]}, "log10_rate_per_site_per_second_if_it_were_the_only_reaction": {"r²SCAN+rVV10": [-9.6, -7.7, -6.4], "rev-vdW-DF2": [-11.7, -9.4, -7.8], "optB88-vdW": [-7.5, -6.0, -4.9], "HSE06-D3(BJ)": [-9.5, -7.6, -6.3], "ωB97M-V": [-8.4, -6.7, -5.6], "spread": [4.2, 3.4, 2.9]}}]}}, "run_times": ["annealing of the layer with the learned potential PET-MAD and D3(BJ), 2 runs (116 to 127 atoms): 242 to 248 s each on 16 vCPUs (Intel Xeon).", "search for the precursor's poses on the layer with the learned potential PET-MAD and D3(BJ), 2 runs (129 to 140 atoms): 566 to 647 s each on 16 vCPUs (AMD EPYC).", "search for the precursor's reaction in the layer with the learned potential PET-MAD and D3(BJ), 6 runs (129 to 140 atoms): 1,255 to 2,452 s each on 16 vCPUs (AMD EPYC, Intel Xeon).", "r²SCAN+rVV10 relaxation of a molecule in the DFT code, with the learned potential PET-MAD choosing the steps, 2 runs (2 to 13 atoms): 12 to 93 s each on 8 vCPUs (AMD EPYC).", "r²SCAN+rVV10 single point of a molecule in the DFT code, with a search for lower electronic states, 2 runs (2 to 13 atoms): 19 to 57 s each on 8 vCPUs (AMD EPYC).", "r²SCAN+rVV10 relaxation, with the learned potential PET-MAD choosing the steps, 21 runs (116 to 140 atoms): 25 to 243 s each on 16 vCPUs (AMD EPYC, Intel Xeon).", "anneals by molecular dynamics, and relaxations with a learned potential, and not DFT, 10 runs (129 to 140 atoms): 72 to 182 s each on one shared H100.", "r²SCAN+rVV10 single point, with a search for lower electronic states, 21 runs (116 to 140 atoms): 88 to 410 s each on 16 vCPUs (AMD EPYC, Intel Xeon).", "r²SCAN+rVV10 search for a saddle in the DFT code, with the learned potential PET-MAD choosing the steps, 12 runs (129 to 140 atoms): 80 to 288 s each on 16 vCPUs (AMD EPYC, Intel Xeon).", "rev-vdW-DF2 single point, with a search for lower electronic states, 3 runs (116 to 127 atoms): 28 to 118 s each on 16 vCPUs (AMD EPYC, Intel Xeon).", "optB88-vdW single point, with a search for lower electronic states, 3 runs (116 to 127 atoms): 37 to 157 s each on 16 vCPUs (AMD EPYC, Intel Xeon).", "HSE06-D3(BJ) single point, with a search for lower electronic states, 3 runs (116 to 127 atoms): 16 to 17 s each on one H100.", "ωB97M-V single point, with a search for lower electronic states, 3 runs (116 to 127 atoms): 32 to 41 s each on one H100.", "rev-vdW-DF2 single point of a molecule in the DFT code, with a search for lower electronic states, 2 runs (2 to 13 atoms): 11 to 28 s each on 8 vCPUs (AMD EPYC).", "optB88-vdW single point of a molecule in the DFT code, with a search for lower electronic states, 2 runs (2 to 13 atoms): 10 to 29 s each on 8 vCPUs (AMD EPYC).", "HSE06-D3(BJ) single point of a molecule in the DFT code, with a search for lower electronic states (13 atoms): 12 s on one H100.", "ωB97M-V single point of a molecule in the DFT code, with a search for lower electronic states (13 atoms): 28 s on one H100.", "HSE06-D3(BJ) single point of a molecule in the DFT code, with a search for lower electronic states (2 atoms): 19 s on 8 vCPUs (Intel Xeon).", "ωB97M-V single point of a molecule in the DFT code, with a search for lower electronic states (2 atoms): 28 s on 8 vCPUs (AMD EPYC).", "rev-vdW-DF2 single points on 9 structures in the DFT code, with a search for lower electronic states, 2 runs (129 to 140 atoms): 923 to 1,552 s each on 16 vCPUs (Intel Xeon).", "optB88-vdW single points on 9 structures in the DFT code, with a search for lower electronic states, 2 runs (129 to 140 atoms): 361 to 1,578 s each on 16 vCPUs (AMD EPYC, Intel Xeon).", "HSE06-D3(BJ) single points on 9 structures in the DFT code, with a search for lower electronic states, 2 runs (129 to 140 atoms): 136 to 174 s each on one H100.", "ωB97M-V single points on 9 structures in the DFT code, with a search for lower electronic states, 2 runs (129 to 140 atoms): 296 to 330 s each on one H100.", "r²SCAN+rVV10 force constants by finite differences in the DFT code, 8 runs (116 to 129 atoms): 52 to 1,154 s each on 16 vCPUs (AMD EPYC, Intel Xeon).", "r²SCAN+rVV10 force constants by finite differences in the DFT code (13 atoms): 405 s on 8 vCPUs (AMD EPYC)."]}